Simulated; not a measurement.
{"formula": "Sr3Mn2WO9", "space_group": "P-3m1", "property": "surface energy and work function", "of": {"face": "(0 0 0 1)", "terminations": ["half a plane of Mn, with SrO3 at 1.08 Å beneath it as cut", "half a plane of Mn, with Sr at 1.07 Å beneath it as cut"]}, "method": {"name": "r²SCAN on a slab", "program": "dft", "known_error": "In our r²SCAN tests on four faces of Fe and Ni, work functions were 0.25 to 1.0 eV too low, and Fe's mean surface energy matched measurement; other magnets' are untested."}, "notes": ["The slab was started in the crystal's magnetic order, and no other was tried at the face.", "The surface stress is rough: in our test on one face of a metal, it went from 0.8 to 1.9 N/m with the mesh and the thickness.", "The moments are sizes, for each element's outermost atoms, however deep those lie. Each is within a sphere whose radius is about 0.4 of its atom's shortest bond, so a change in that bond at the face changes the value by that alone.", "The cut leaves half of one plane on each side, and a face that ends in a whole plane can have very different values.", "The cut breaks 22.5 Sr–O (2.68 to 2.79 Å) and 11.2 Mn–O (1.93 to 2.06 Å) bonds per nm², for the two new faces together.", "The slab's two sides differ, so its energy and stress are their means, and any pair of numbers is in the order of the terminations.", "The slab's atoms weren't shaken in DFT, so any distortion that orders the orbitals at the face may have been missed. In our tests with a U on six faces whose ions have a choice of orbitals, shaking lowered two surface energies, by 12 and 23%.", "The slab is bare and stoichiometric. A learned potential (PET-OMat) chose its cut and starting positions, from which r²SCAN relaxed it, with its middle held. A reconstruction may have been missed, and no other thickness was tried.", "The values leave out spin–orbit coupling.", "The remaining notes are on the crystal's structure and ground state.", "Without a U, r²SCAN can turn an insulating oxide or halide with moments into a metal.", "r²SCAN can give a metal moments that are too large, or that the real one lacks, and can choose the wrong order."], "caution": "The crystal's structure or ground state is in some doubt; see the notes after the results.", "structure": {"cell": {"a": 5.55, "c": 6.84}, "sites": [["Sr", "1a", 0, 0, 0], ["Sr", "2d", "1/3", "2/3", 0.3144], ["Mn", "2d", "1/3", "2/3", 0.8428], ["W", "1b", 0, 0, 0.5], ["O", "3e", 0.5, 0, 0], ["O", "6i", 0.1625, 0.8375, 0.6613]], "relaxed_in": "r²SCAN", "starting_structure": "a calculated one from the Alexandria database", "slab": {"atoms": 60, "thickness_A": 13.7, "surface_cell": {"a": 5.55, "b": 9.61, "gamma": 90.0}}}, "values": {"mean_surface_energy_J_per_m2": 1.41, "work_function_eV": [2.76, 2.4], "mean_tensile_surface_stress_averaged_over_directions_N_per_m": -0.1, "outer_atoms_move_out_from_slab_middle_A": [{"Mn": -0.27}, {"Mn": -0.31}], "moment_within_spheres_of_topmost_atoms_μB": [{"Mn": 3.44}, {"Mn": 3.59}], "their_moment_within_spheres_in_the_crystal_μB": [{"Mn": 3.34}, {"Mn": 3.34}]}, "ground_state": {"method": "r²SCAN", "program": "dft", "energy_above_hull_meV_per_atom": 0, "magnetic_order": "ferromagnetic", "kind_of_order_is_decided_in_this_method": false}, "notes_on_the_results": {"notes": ["In r²SCAN+U (U = 1.7 eV on Mn and 3 eV on W) the crystal is a metal. Here it's relaxed and cut without the U, since our slabs can't be started from the orbitals that it fills with one. The slab's d or f electrons may still have settled in other orbitals than the crystal's, which isn't checked directly.", "The remaining notes are on the crystal's structure and ground state.", "The magnetic order is undecided, since the lowest states are too close to rank with confidence.", "The Mn ions lie on a symmetry axis and, by a rough count from the net moment, may have their d level partly filled, and no run started from a Jahn–Teller distortion that alternates from ion to ion. So r²SCAN could have missed a gap that needs such a distortion, or an order of the orbitals or charges."]}, "run_times": {"this_property": ["The learned potential PET-OMat, first guess at the structure, which DFT may not use (15 atoms): 9 s on 4 vCPUs (AMD EPYC).", "The learned potential PET-OMat, screening and relaxations of candidate slabs, 3 runs (at most 96 atoms): from 61 s (1 face) to 6.5 min (12 faces) on 16 vCPUs (AMD EPYC), summing to 12 min.", "r²SCAN relaxation in a fixed cell, 4 runs (spin-polarised, cell with vacuum): from 4.4 min (30 atoms, 49 k-points, 7 steps) to 36 min (60 atoms, 28 k-points, 8 steps) on 16 vCPUs, summing to 91 min.", "r²SCAN single point, 8 runs (spin-polarised): from 44 s (15 atoms, 10×10×10 k-mesh) to 16 min (60 atoms, 60 k-points, cell with vacuum) on 16 vCPUs, summing to 52 min.", "r²SCAN single point with band energies (60 atoms, 60 k-points, bands at 18 k-points, spin-polarised, cell with vacuum): 18 min on 16 vCPUs (AMD EPYC).", "Together these used 46 vCPU-hours.", "These runs were for 4 cuts of its faces together."]}}